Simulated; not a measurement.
{"material": "amorphous Ge₃₆Se₃₆Te₂₈", "family": "infrared chalcogenide glasses", "design": {"base": "Te", "second": "Ge", "second_percent": 36, "third": "Se", "third_percent": 36, "fourth": null, "fourth_percent": 0}, "nominal_atomic_percent": {"Ge": 36.0, "Se": 36.0, "Te": 28.0}, "method": "One cell of this glass, which learned potentials quenched from the melt and DFT then relaxed. One cell's values scatter about the glass's. The melts were cooled under a load, which was chosen to bring six trial glasses near their measured densities. So fast a quench leaves more disorder than a real glass has, and the composition may really crystallise or unmix. VASP then calculated the cells in r²SCAN+rVV10 at one k-point, without spin. A cell counts as relaxed if no force is over 0.15 eV/Å. A learned potential proposes how the ions follow a strain or a field, and directions in which it slides are pinned. That can leave one cell's modulus a fifth too high. The moduli are Voigt's averages, an upper bound. Neighbours are counted within 0.4 Å of the sum of their covalent radii but not across four-membered rings, and their means are over the atoms. The mean bond length averages each kind of bond's median. The formation energy is from the elements' crystals and molecules, whose runs had their own cutoff and k-meshes, with no correction. The electrons' responses are plain r²SCAN's. The spectrum is of independent electrons on a finer mesh, with the empty bands raised by HSE06's shift. Tauc's line is fitted where α is 100,000 to 400,000 per cm. The index is at 1550 nm, from that spectrum alone. The index leaves out the defects' absorption, below the Tauc gap or under 0.25 eV in r²SCAN. A nearly gapless cell's index can be a fifth from the others'.", "check_against_measurements": {"summary": "Against measurements on chalcogenide films and glasses, this method's mean error, and its root-mean-square error in a change, were: density 3% low and 4% (32 cases, and 1 with no value); Young's modulus 14% low and 20% (32 cases); index 7% high and 11% (18 cases); dielectric constant κ 4% high and 24% (8 cases, and 2 with no value); Tauc gap 22% low and 29% (27 cases). Over amorphous materials of all sorts, they were 1% high and 2% for 50 bond lengths, and 1% high and 13% for 53 coordination numbers. Between like materials the Tauc gap did no better than predicting no change. There were too few cases to judge dielectric constant κ. No formation energy or thermal conductivity was compared.", "properties": {"density": {"bar": "met", "least_change_taken_as_resolved": "10%"}, "Young's modulus": {"bar": "missed, with an error in a change of 20%, against a bar of 13% and 44% for predicting no change", "least_change_taken_as_resolved": "22%"}, "refractive index": {"bar": "missed, with an error in a change of 11%, against a bar of 3.5% and 22% for predicting no change", "least_change_taken_as_resolved": "13%"}, "mean bond length": {"bar": "missed, with an error in a change of 2.7% among films, against a bar of 2% and 22% for predicting no change", "least_change_taken_as_resolved": "4%"}, "mean coordination number": {"bar": "missed, with an error in a change of 13% (15% among films), against a bar of 10% and 69% for predicting no change", "least_change_taken_as_resolved": "17%"}}, "failed": {"Tauc gap, between like materials": "an error in a change of 29%, against a bar of 9% and 24% for predicting no change"}}, "atoms_in_the_cell": {"Ge": 36, "Se": 36, "Te": 28}, "density_g_per_cm3": 4.857, "youngs_modulus_gpa": 23.919, "mean_coordination": 2.8, "mean_bond_length_angstrom": 2.517, "formation_energy_ev_per_atom": -0.094, "static_dielectric_constant": 16.08, "refractive_index": 3.344, "tauc_gap_ev": 0.921, "bulk_modulus_gpa": 17.952, "shear_modulus_gpa": 9.359, "electronic_dielectric_constant": 9.898, "hse06_gap_between_levels_at_gamma_ev": 0.8, "failures": [], "structure_from_the_learned_potential": {"cubic_cell_side_angstrom": 14.493, "positions_angstrom": {"Ge": [[5.565, 7.024, 4.698], [9.175, 6.245, 12.715], [9.973, 14.198, 1.037], [8.207, 4.232, 6.287], [2.986, 0.347, 2.906], [13.938, 11.624, 5.243], [2.546, 6.204, 3.226], [5.262, 1.628, 4.513], [3.652, 2.987, 7.906], [1.086, 0.768, 11.828], [11.26, 5.536, 3.993], [9.385, 3.12, 0.56], [6.326, 9.168, 9.492], [0.316, 2.063, 9.014], [9.604, 10.383, 0.753], [5.525, 10.314, 0.88], [4.314, 14.13, 14.144], [6.656, 13.614, 1.859], [10.866, 8.05, 10.192], [14.16, 13.46, 2.623], [9.381, 1.83, 4.278], [0.921, 5.942, 1.341], [2.898, 5.507, 7.651], [9.836, 11.08, 8.746], [5.31, 6.847, 10.037], [7.313, 3.266, 11.261], [0.717, 7.014, 13.109], [11.799, 3.309, 6.81], [3.77, 7.504, 6.28], [3.745, 8.887, 12.459], [12.455, 4.796, 13.854], [0.083, 4.976, 5.348], [13.312, 9.931, 8.27], [5.241, 1.302, 9.173], [13.882, 13.642, 0.117], [7.351, 13.384, 8.682]], "Se": [[12.076, 11.722, 9.225], [1.472, 8.733, 11.694], [4.646, 10.395, 10.914], [0.703, 11.389, 3.195], [1.706, 1.713, 7.091], [9.572, 8.768, 8.326], [3.01, 12.979, 1.423], [12.667, 3.182, 9.007], [13.088, 7.855, 9.394], [7.618, 4.473, 13.307], [2.338, 5.51, 13.939], [4.886, 6.069, 2.615], [10.703, 5.387, 6.543], [10.322, 1.477, 6.449], [2.158, 4.24, 4.48], [4.966, 13.421, 8.636], [13.543, 5.776, 11.985], [12.813, 9.673, 5.97], [4.502, 2.07, 2.281], [2.964, 6.365, 9.848], [13.753, 4.193, 1.289], [13.484, 6.69, 4.205], [0.523, 5.64, 7.586], [0.763, 1.043, 3.114], [5.228, 3.429, 5.996], [7.54, 6.6, 5.947], [14.41, 7.968, 0.628], [14.157, 0.01, 10.107], [0.294, 1.271, 14.008], [10.262, 5.772, 10.663], [3.802, 14.324, 5.087], [13.378, 2.935, 5.136], [8.356, 3.861, 3.803], [7.618, 1.308, 8.498], [3.401, 9.51, 0.239], [8.121, 0.859, 0.121]], "Te": [[7.391, 0.154, 4.615], [1.921, 3.025, 10.843], [4.821, 9.724, 7.163], [10.615, 6.319, 0.374], [8.651, 12.22, 6.732], [11.262, 2.53, 13.073], [11.522, 9.482, 2.421], [7.913, 8.515, 12.435], [10.585, 9.601, 12.25], [5.348, 1.65, 11.784], [6.297, 12.241, 13.809], [8.963, 12.313, 2.571], [1.345, 10.403, 8.543], [11.488, 13.095, 13.715], [9.519, 2.044, 10.669], [12.277, 13.429, 4.392], [11.237, 1.574, 2.39], [8.485, 12.152, 10.695], [1.051, 12.651, 7.024], [2.683, 13.13, 12.093], [6.721, 4.783, 9.22], [6.593, 9.519, 4.439], [5.277, 6.776, 12.666], [7.525, 8.721, 1.691], [0.484, 11.773, 13.154], [4.829, 11.408, 3.164], [2.058, 8.368, 4.575], [9.882, 7.922, 4.029]]}}, "structure_relaxed_by_dft": {"cubic_cell_side_angstrom": 14.561, "positions_angstrom": {"Ge": [[5.519, 7.096, 4.727], [9.199, 6.251, 12.817], [9.95, 14.262, 1.098], [8.302, 4.335, 6.305], [3.04, 0.267, 2.928], [13.965, 11.696, 5.351], [2.594, 6.25, 3.099], [5.292, 1.595, 4.613], [3.534, 3.056, 8.035], [0.984, 0.739, 11.884], [11.326, 5.558, 3.855], [9.415, 3.049, 0.474], [6.248, 9.223, 9.351], [0.29, 2.106, 9.044], [9.701, 10.458, 0.822], [5.696, 10.113, 0.841], [4.226, 14.093, 14.145], [6.558, 13.506, 1.934], [10.947, 8.059, 10.338], [14.229, 13.563, 2.71], [9.411, 1.909, 4.34], [0.948, 5.9, 1.269], [2.773, 5.563, 7.446], [9.96, 11.108, 8.91], [5.194, 6.902, 9.934], [7.289, 3.322, 11.296], [0.746, 6.987, 13.1], [11.925, 3.475, 6.776], [3.608, 7.628, 6.189], [3.74, 8.915, 12.484], [12.555, 4.75, 13.922], [0.068, 5.194, 5.216], [13.409, 9.945, 8.417], [5.244, 1.24, 9.269], [13.949, 13.66, 0.213], [7.518, 13.408, 8.854]], "Se": [[12.191, 11.697, 9.46], [1.459, 8.748, 11.705], [4.757, 10.428, 10.992], [0.667, 11.48, 3.29], [1.575, 1.763, 7.096], [9.636, 8.801, 8.488], [2.984, 12.97, 1.424], [12.825, 3.425, 8.967], [13.184, 7.881, 9.573], [7.659, 4.456, 13.386], [2.376, 5.479, 13.939], [4.966, 6.103, 2.601], [10.775, 5.538, 6.473], [10.402, 1.662, 6.516], [2.179, 4.365, 4.473], [5.157, 13.362, 8.796], [13.64, 5.688, 12.018], [12.837, 9.747, 6.106], [4.53, 2.038, 2.363], [2.879, 6.391, 9.735], [13.867, 4.112, 1.274], [13.497, 6.828, 3.967], [0.404, 6.04, 7.381], [0.846, 1.034, 3.202], [5.219, 3.363, 6.11], [7.527, 6.686, 5.94], [14.43, 7.887, 0.55], [14.021, 0.134, 10.184], [0.271, 1.205, 14.101], [10.322, 5.772, 10.771], [3.872, 14.297, 5.109], [13.41, 3.141, 5.01], [8.343, 3.913, 3.817], [7.709, 1.282, 8.619], [3.44, 9.552, 0.184], [8.188, 0.821, 0.003]], "Te": [[7.488, 0.183, 4.755], [1.953, 2.957, 10.914], [4.713, 9.855, 7.035], [10.726, 6.323, 0.372], [8.838, 12.272, 6.878], [11.32, 2.558, 13.085], [11.759, 9.703, 2.402], [7.898, 8.497, 12.529], [10.577, 9.583, 12.41], [5.5, 1.606, 11.967], [6.291, 12.28, 13.952], [8.947, 12.368, 2.637], [1.376, 10.434, 8.6], [11.532, 13.058, 13.952], [9.486, 2.079, 10.6], [12.359, 13.577, 4.508], [11.256, 1.554, 2.44], [8.643, 12.195, 10.875], [0.986, 12.724, 7.15], [2.511, 13.082, 12.131], [6.731, 4.86, 9.241], [6.661, 9.585, 4.586], [5.215, 6.766, 12.563], [7.885, 8.608, 1.967], [0.406, 11.739, 13.29], [4.953, 11.348, 3.121], [2.144, 8.521, 4.225], [10.111, 8.132, 3.988]]}}, "run_times": ["melt and quench on a learned NEP in LAMMPS, and an anneal on PET-MAD-S 1.6, 6 runs (100 atoms): 686 to 739 s each on 4 vCPUs (Intel Xeon).", "r²SCAN+rVV10 relaxation in VASP, 6 runs (100 atoms): 507 to 1,423 s each on 16 vCPUs (AMD EPYC, Intel Xeon).", "r²SCAN response to a field in VASP, 4 runs (100 atoms): 1,499 to 2,865 s each on 16 vCPUs (AMD EPYC, Intel Xeon).", "r²SCAN+rVV10 force constants in VASP, 4 runs (100 atoms): 507 to 1,142 s each on 16 vCPUs (AMD EPYC, Intel Xeon).", "r²SCAN+rVV10 elastic constants in VASP, 6 runs (100 atoms): 715 to 1,315 s each on 16 vCPUs (AMD EPYC, Intel Xeon).", "HSE06 levels in VASP, 4 runs (100 atoms): 202 to 286 s each on 16 vCPUs (AMD EPYC, Intel Xeon).", "r²SCAN optical spectrum in VASP, 4 runs (100 atoms): 506 to 719 s each on 16 vCPUs (AMD EPYC)."]}